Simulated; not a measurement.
{"formula": "GeICl", "space_group": "Pnma", "property": "relaxed structure and formation energy", "method": {"name": "r²SCAN+rVV10", "program": "dft", "known_error": "On crystals of molecules or chains in our tests, it missed measured formation enthalpies by 0.07 eV per atom and volumes by 3% on average. Its competing phases and elements may have used any of our builds. Put on one zero, their energies agreed within 0.13 meV per atom in nine of ten, but about one magnetic run in fifty ended in another state."}, "notes": ["The values with spin–orbit coupling rest on a further run, with no atom moved. All the others leave it out.", "The hull is built from a list of measured and predicted phases of these elements, in the same method. Most of those were relaxed by a learned potential and then loosely by DFT, which in a few left the potential's cell as it was.", "Our list of phases has no other structure of this formula, so none was compared.", "The gap of a halide in r²SCAN+rVV10 is typically 25 to 35% too narrow, by our tests.", "With spin–orbit coupling a gap in r²SCAN+rVV10 is usually too narrow, so it needn't be nearer the real one than the gap without."], "structure": {"cell": {"a": 8.578, "b": 4.091, "c": 10.33}, "sites": [["Ge", "4c", 0.0917, 0.25, 0.1559], ["I", "4c", 0.0118, 0.25, 0.6728], ["Cl", "4c", 0.3509, 0.25, 0.4484]], "relaxed_in": "r²SCAN+rVV10", "before_relaxation": {"source": "a calculated one from the Alexandria database", "space_group": "Pnma", "cell": {"a": 9.555, "b": 4.138, "c": 11.122}, "sites": [["Ge", "4c", 0.0651, 0.25, 0.1478], ["I", "4c", 0.0277, 0.25, 0.6914], ["Cl", "4c", 0.3542, 0.25, 0.4612]]}}, "values": {"formation_energy_eV_per_atom": -0.618, "energy_above_hull_meV_per_atom": 17, "cohesive_energy_eV_per_atom": 2.89, "band_gap_eV": 2.75, "gap_is_direct": false, "least_direct_gap_eV": 2.77, "density_g_per_cm3": 4.31, "volume_Å3_per_atom": 30.21, "magnetic_order": "none", "formation_energy_with_spin_orbit_eV_per_atom": -0.611, "band_gap_with_spin_orbit_eV": 2.64, "least_direct_gap_with_spin_orbit_eV": 2.67, "dimensions_of_bonding": 1, "is_polar": false, "nearest_neighbours_Å": {"Ge–Cl": 2.33, "Ge–I": 2.85}, "neighbours": {"Ge": "3 Cl (1 at 2.33 and 2 at 3.00 Å) and 2 I at 2.85 Å [GeClI₂ trigonal pyramid]", "I": "2 Ge at 2.85 Å (92° apart)", "Cl": "3 Ge (1 at 2.33 and 2 at 3.00 Å)"}, "lowest_mixture_of_other_formulas": [{"formula": "GeI2", "space_group": "R-3m", "share_of_atoms": 0.5, "formation_energy_eV_per_atom": -0.307, "structure_is_from": "the Materials Project"}, {"formula": "GeCl4", "space_group": "P2_1/c", "share_of_atoms": 0.417, "formation_energy_eV_per_atom": -1.155, "structure_is_from": "the Materials Project"}, {"formula": "Ge", "share_of_atoms": 0.083}], "energy_above_that_mixture_meV_per_atom": 17}, "notes_on_the_results": {"notes": ["DFT reaches this structure both by itself and after a learned potential has taken the relaxation's first steps. No distortion of lower symmetry was looked for, except any that an order of spins or orbitals brings, so the crystal may be unstable against one.", "Through its 2 I and 3 Cl, Ge shares edges with 4 Ge.", "The strongest bonds, judged by their lengths, form chains, and the shortest contact between those is Ge–Cl at 3.00 Å.", "The formation energy is relative to diamond Ge, solid I₂ and Cl₂ molecules.", "No moments survive from a start with parallel spins.", "The band gap is indirect, from a point near k = (0.44, 0.12, 0) to a point near k = (0.18, 0, 0.44). The least direct gap lies at a point near k = (0.22, 0, 0.42). Here k is in the reciprocal axes of the conventional cell."]}, "run_times": {"relaxation_and_ground_state": ["The learned potential PET-MAD, first guess at the structure, which DFT may not use (12 atoms): 26 s on 4 vCPUs (Intel Xeon).", "r²SCAN+rVV10 single point, 3 runs (12 atoms): from 8 s (16 k-points) to 29 s (36 k-points, spin-polarised) on 4 vCPUs (Intel Xeon), summing to 64 s.", "r²SCAN+rVV10 relaxation, 2 runs (12 atoms): 7 s (120 k-points, 2 steps) and 17 s (36 k-points, 10 steps) on 16 vCPUs (Intel Xeon).", "r²SCAN+rVV10 relaxation, 2 runs (12 atoms): 18 s (16 k-points, 6 steps) and 26 s (12 k-points, 7 steps) on 4 vCPUs (Intel Xeon).", "r²SCAN+rVV10 single point with band energies, 3 runs (12 atoms, 36 k-points): from 5 s (bands at 43 k-points) to 12 s (bands at 68 k-points) on 16 vCPUs, summing to 28 s.", "r²SCAN+rVV10 single point with band energies, 2 runs (12 atoms, 36 k-points, bands at 10 k-points): 12 to 15 s each on 4 vCPUs (Intel Xeon).", "r²SCAN+rVV10+SOC single point with band energies, 2 runs (12 atoms, 16 k-points): 6 s (with a search for the band edges over many further k-points) and 16 s (bands at 16 k-points) on 16 vCPUs.", "Together these used 30 vCPU-minutes."]}}